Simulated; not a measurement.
{"formula": "PtF4", "space_group": "Fdd2", "property": "point defect", "of": {"defect": "Mn on Pt's site"}, "method": {"name": "HSE06 supercell at one k-point, with the atoms held where r²SCAN left them after a search in PBEsol, and corrected for its size", "program": "VASP 6.6.1, with our DFT code for the band gap and the permittivities, and pydefect 0.10.1 for the correction", "known_error": "Twelve levels of V to Ni in five semiconductors, none an oxide or halide, lay 0.2 eV too near the valence band on average and up to 0.75."}, "notes": ["Charges from +3 to −1 were calculated, in a supercell of 60 atoms whose images lie 9.6 Å apart. There, at one mean-value k-point, away from Γ, VASP relaxed 27 defect structures with PBEsol, and then, with r²SCAN, the best at each charge that the defect held. A relaxation stops, often at its first step in the second functional, once it is predicted to gain under 4 meV more in the first or 8 meV in the second, and that gain is counted. One that runs out of steps may have up to 50 meV left. The size correction (after Kumagai and Oba) uses a static permittivity of 3.4 to 5.0 by axis.", "Where Mn has a partly filled d or f shell, its levels are less sure, since its structures and spins come from semilocal functionals, and a hybrid too can misplace such a shell.", "Only the nearest neighbours are listed, so longer bonds may be left out.", "In such a compound of Pt, HSE06's gap may be too wide as well as too narrow, and the levels' depths err with it.", "The remaining notes are on the crystal's structure and ground state.", "In our tests on compounds of Rh, Ir, Pd, Pt or Au with oxygen or a halogen, the gap in r²SCAN was typically 30 to 50% narrower than HSE06's, which may itself be too wide.", "With spin–orbit coupling a gap in r²SCAN is usually too narrow, so it needn't be nearer the real one than the gap without."], "caution": "Some of these results are doubtful; see the notes after them.", "structure": {"cell": {"a": 9.289, "b": 9.564, "c": 5.739}, "sites": [["Pt", "8a", 0, 0, 0], ["F", "16b", 0.1181, 0.0858, 0.7768], ["F", "16b", 0.1199, 0.0878, 0.2601]], "relaxed_in": "r²SCAN", "starting_structure": "a measured one from the Crystallography Open Database"}, "values": {"host_band_gap_eV": 3.43, "stable_charges": [0, -1], "further_charges_may_be_stable": true, "transition_levels": [{"charges": "0/-1", "above_valence_band_eV": 2.34, "below_conduction_band_eV": 1.1}]}, "ground_state": {"method": "r²SCAN", "program": "our DFT code", "energy_above_hull_meV_per_atom": 0, "magnetic_order": "none"}, "notes_on_the_results": {"notes": ["VASP then ran HSE06 on four of the defect's structures and on the perfect cell, with the atoms held. Those are the states that were stable in r²SCAN or might become so, with any other spin that lay lowest in PBEsol but that neither of the two could hold, and the hybrid hasn't tested any other charge. The valence-band top is the perfect cell's highest level, moved by r²SCAN's step from its k-point to the true top, and the gap of 3.4 eV is HSE06's by our DFT code. These values leave out spin–orbit coupling, which narrows the ground state's gap by 0.13 eV.", "As the Fermi level rises through the gap, the defect's charge goes from 0 to −1. (0/−1) lies 2.34 eV above the valence-band top and 1.10 eV below the conduction-band bottom. No positive state was found to be stable in the gap.", "Counting from the valence-band top, the study from r²SCAN's energies, in the same gap, has (0/−1) at 2.86 eV.", "At a charge of 0, with three unpaired electrons and 96% of the atoms' spin on one Mn, it has 6 F at 1.72 to 1.96 Å, where Pt had 6 F at 1.88 to 2.04 Å. At a charge of −1, with four unpaired electrons and 95% of the atoms' spin on one Mn, it has 6 F at 1.76 to 2.04 Å, where Pt had 6 F at 1.88 to 2.04 Å.", "In HSE06 some of the charge is in a band at a charge of +1, so that state is left out.", "At a charge of +3 the run of a structure that isn't among the stable ones in r²SCAN didn't finish soundly, and is left out.", "At a charge of −1, HSE06 leaves a force of 1.1 eV/Å, net of any in the perfect cell, on an atom, so that state might gain up to some tenths of an eV by relaxing."]}, "run_times": {"this_property": ["Our DFT code, r²SCAN single point (10 atoms, 72 k-points): 7 s on 4 vCPUs (AMD EPYC).", "Our DFT code, HSE06 single point with band energies (10 atoms, 105 k-points, bands at 3 k-points): 53 s on 16 vCPUs (AMD EPYC).", "Our DFT code, r²SCAN single point with band energies (10 atoms, 189 k-points, bands at 4 k-points): 26 s on 4 vCPUs (Intel Xeon).", "Our DFT code, r²SCAN DFPT Γ-point phonons, permittivity and Born charges with their ground state (10 atoms, 5×5×5 k-mesh, further k-points of its own for the field's response): 24 s on 16 vCPUs (AMD EPYC).", "pydefect, finite-size charge corrections, 30 runs: 2 to 4 s each on 4 vCPUs (AMD EPYC), summing to 90 s.", "Its runs, timed or not, include those on the perfect crystal, and the semilocal search for the defect's structures."]}}